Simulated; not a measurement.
{"formula": "ZnSnSbAs", "space_group": "Cc", "property": "Seebeck coefficient against doping and temperature", "of": {"carriers": "holes"}, "method": {"name": "Boltzmann equation at a constant relaxation time, on r²SCAN's bands with spin–orbit coupling and without rVV10", "program": "The DFT code and BoltzTraP2 26.3.1", "known_error": "In our tests on six undoped semimetals at 300 K, it had the wrong sign in four, and missed the measured coefficients by 9 to 177 μV/K. In later tests with the DFT code on ScAs and WSi₂, whose bands overlap by over 1 eV, it had the right signs, and missed their small coefficients by up to 7 μV/K. In our tests on 18 doped crystals with gaps under 1 eV in r²SCAN, it missed 76 measured coefficients by 24 μV/K in the median, and nine in ten by under 100."}, "notes": ["BoltzTraP2 interpolated the bands from 467 k-points that symmetry leaves distinct, and misses further points near the edges by about 2 meV.", "The undoped values hang on the gap, and the coefficient above all on the assumption that electrons and holes have the same relaxation time. At 300 K they hold only for a perfect crystal, since a real one's defects can outnumber so few carriers.", "Each mass is that of one parabolic band with as many holes and the same conductivity or Seebeck coefficient. Those are of the holes alone, and count the undoped crystal's own among them.", "The values without an axis are for grains of all orientations side by side. In so low a symmetry the axes are the conductivity's principal ones, which are found anew at each doping and temperature.", "While one sign of carrier conducts, the coefficient depends on how the relaxation time changes with energy, and not on its length. The second set of values has scattering in proportion to the density of states, which in doped crystals missed measurements by more, nearly always falling short, and sometimes had the wrong sign.", "Doping only moves the Fermi level in the static crystal's bands, which is crude at 10²¹ per cm³. Phonon drag and polarons are left out, and whether the crystal can be so doped or so heated isn't calculated.", "The remaining notes are on the crystal's structure and ground state.", "The ground state's two gaps alone don't show whether spin–orbit coupling has inverted the bands.", "With spin–orbit coupling a gap in r²SCAN+rVV10 is usually too narrow, unless the bands are inverted, so it needn't be nearer the real one than the gap without."], "caution": "Some of these results are doubtful; see the notes after them.", "values": {"net_doping_per_cm3": [1e+18, 1e+19, 1e+20, 1e+21], "seebeck_coefficient_microvolt_per_K": {"300 K": [283, 159, 74, 29], "600 K": [-15, 243, 138, 58], "900 K": [-90, 116, 189, 84]}, "seebeck_coefficient_with_scattering_by_density_of_states_microvolt_per_K": {"300 K": [-138, 48, 27, 8], "600 K": [-118, -150, 33, 16], "900 K": [-72, -115, -33, 24]}, "seebeck_coefficient_by_axis_microvolt_per_K": {"best conducting": {"300 K": [283, 144, 65, 26], "600 K": [33, 232, 124, 51], "900 K": [-53, 139, 172, 74]}, "second": {"300 K": [288, 187, 83, 29], "600 K": [-58, 257, 151, 58], "900 K": [-118, 95, 202, 85]}, "third": {"300 K": [274, 199, 89, 36], "600 K": [-78, 261, 162, 70], "900 K": [-130, 86, 218, 100]}}, "conductivity_over_relaxation_time_1e18_per_ohm_m_s": {"300 K": [0.16, 1.2, 7.7, 57], "600 K": [0.44, 0.99, 7.4, 56], "900 K": [1.4, 1.4, 7.1, 54]}, "conductivity_over_relaxation_time_by_axis_1e18_per_ohm_m_s": {"best conducting": {"300 K": [0.34, 2.4, 13, 75], "600 K": [0.68, 1.8, 12, 74], "900 K": [2.0, 2.2, 11, 72]}, "second": {"300 K": [0.086, 0.71, 6.3, 53], "600 K": [0.38, 0.71, 6.2, 52], "900 K": [1.3, 1.2, 6.0, 51]}, "third": {"300 K": [0.045, 0.38, 3.9, 41], "600 K": [0.26, 0.43, 3.9, 41], "900 K": [0.86, 0.78, 4.0, 41]}}, "undoped_seebeck_coefficient_microvolt_per_K": {"300 K": -129, "600 K": -105, "900 K": -113}, "undoped_seebeck_coefficient_with_scattering_by_density_of_states_microvolt_per_K": {"300 K": -170, "600 K": -89, "900 K": -66}, "undoped_seebeck_coefficient_by_axis_microvolt_per_K": {"best conducting": {"300 K": -82, "600 K": -69, "900 K": -78}, "second": {"300 K": -169, "600 K": -136, "900 K": -140}, "third": {"300 K": -187, "600 K": -142, "900 K": -151}}, "undoped_conductivity_over_relaxation_time_1e18_per_ohm_m_s": {"300 K": 0.09, "600 K": 0.52, "900 K": 1.4}, "undoped_conductivity_over_relaxation_time_by_axis_1e18_per_ohm_m_s": {"best conducting": {"300 K": 0.13, "600 K": 0.75, "900 K": 2.0}, "second": {"300 K": 0.077, "600 K": 0.47, "900 K": 1.3}, "third": {"300 K": 0.058, "600 K": 0.34, "900 K": 0.9}}, "undoped_carriers_of_each_sign_per_cm3": {"300 K": 7.6e+16, "600 K": 8.7e+17, "900 K": 4.4e+18}, "fermi_level_below_the_valence_band_top_eV": {"300 K": [-0.03, 0.05, 0.18, 0.5], "600 K": [-0.11, -0.01, 0.15, 0.49], "900 K": [-0.15, -0.08, 0.12, 0.47]}, "conductivity_mass_in_electron_masses": {"300 K": [0.19, 0.24, 0.36, 0.5], "600 K": [0.29, 0.3, 0.38, 0.51], "900 K": [0.35, 0.36, 0.4, 0.52]}, "seebeck_mass_in_electron_masses": {"300 K": [0.26, 0.31, 0.55, 0.98], "600 K": [0.4, 0.43, 0.59, 0.98], "900 K": [0.54, 0.55, 0.65, 0.98]}, "highest_power_factor_over_relaxation_time_1e10_W_per_m_K2_s": {"300 K": 5.0, "600 K": 19, "900 K": 38}, "doping_at_that_power_factor_per_cm3": {"300 K": 7e+20, "600 K": 9e+20, "900 K": 1e+21}, "seebeck_coefficient_at_that_power_factor_microvolt_per_K": {"300 K": 34, "600 K": 61, "900 K": 86}, "with_a_coefficient_of_at_least_100_microvolt_per_K": {"highest_power_factor_over_relaxation_time_1e10_W_per_m_K2_s": {"300 K": 3.6, "600 K": 16, "900 K": 38}, "doping_at_that_power_factor_per_cm3": {"300 K": 4e+19, "600 K": 2e+20, "900 K": 7e+20}, "seebeck_coefficient_at_that_power_factor_microvolt_per_K": {"300 K": 101, "600 K": 101, "900 K": 100}}, "gap_of_these_bands_eV": 0.09}, "structure": {"cell": {"a": 8.575, "b": 8.574, "c": 7.418, "beta": 125.18}, "sites": [["Zn", "4a", 0, 0.1393, 0], ["Sn", "4a", 0.025, 0.3851, 0.5], ["Sb", "4a", 0.1249, 0.1114, 0.7507], ["As", "4a", 0.1498, 0.3632, 0.2494]], "relaxed_in": "r²SCAN+rVV10", "starting_structure": "a calculated one from the Open Quantum Materials Database"}, "ground_state": {"method": "r²SCAN+rVV10", "program": "dft", "energy_above_hull_meV_per_atom": 12, "magnetic_order": "none"}, "notes_on_the_results": {"notes": ["The undoped crystal's own electrons and holes change the coefficient by 10 μV/K or more up to 10¹⁸ per cm³ at 300 K, up to 10¹⁹ at 600 K and up to 10¹⁹ at 900 K, and the second set's often at heavier doping and lower temperature too. Those values, of which some even have their sign reversed, hang on the gap, and on giving electrons and holes the same relaxation time. r²SCAN usually makes a gap too narrow. HSE06 gives these bands a gap of 0.45 eV.", "The bands have a gap of 0.09 eV, against a gap of 0.19 eV without spin–orbit coupling. A narrow gap or an overlap can change much with the method, and these results with it.", "Within 0.3 eV of their top, the valence bands have maxima at Γ (one valley) and at Γ (one valley, 0.12 eV lower).", "The highest power factor is sought among the dopings of 10¹⁷ to 10²¹ per cm³ that give the coefficient the carriers' own sign, and leave the Fermi level within 0.5 eV of the gap. At 300, 600 and 900 K its coefficient is under 100 μV/K in size, so the carriers' own conduction of heat would leave a poor thermoelectric.", "The remaining notes are on the crystal's structure and ground state.", "In r²SCAN+rVV10, a gap as narrow as this crystal's is often half the real one, or less."]}, "run_times": {"this_property": ["r²SCAN single point, 2 runs (8 atoms): 11 s (45 k-points) and 29 s (180 k-points) on 4 vCPUs (AMD EPYC).", "r²SCAN single point with band energies (8 atoms, 5×5×5 k-mesh, bands at 194 k-points): 17 s on 16 vCPUs (AMD EPYC).", "r²SCAN single point with band energies, 2 runs (8 atoms, 5×5×5 k-mesh): 19 s (bands at 5 k-points) and 26 s (bands at 20 k-points) on 4 vCPUs (AMD EPYC).", "r²SCAN+SOC single point with band energies, 4 runs (8 atoms, 75 k-points): from 28 s (bands at 55 k-points) to 96 s (bands at 191 k-points) on 16 vCPUs (AMD EPYC), summing to 4.0 min.", "BoltzTraP2, band interpolation and Boltzmann transport (8 atoms, 12 bands, 467 irreducible k-points): 23 s on 4 vCPUs (Intel Xeon).", "BoltzTraP2, band interpolation and search for valleys (8 atoms, 12 bands, 467 irreducible k-points): 21 s on 4 vCPUs (Intel Xeon).", "Together these used 78 vCPU-minutes."]}}